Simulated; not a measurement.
{"material": "amorphous SiO₂/largely crystalline HfO₂ with an oxide layer of 75% Al and 25% Ba", "family": "dipole layers between amorphous silica and largely crystalline hafnia", "design": {"dopant": "Ba", "codopant": "Al", "share": 75}, "added_cations_1e14_per_cm2": {"Al": 5.44, "Ba": 1.81}, "method": "Learned potentials made this structure. NEP89 quenched the two films, and PET-MAD relaxed them, and then, with every mass set to 25 u, melted the middle of the stack at 5000 K, held it at 3200 K for 4.5 ps, cooled it to 1400 K in 9 ps and then to 100 K, and relaxed it. r²SCAN at 500 eV (PAW, Γ point, dipole correction) then relaxed it for up to 12 steps, towards 0.12 eV/Å. Atoms tagged 0 stayed where the potentials put them, and those tagged 2 moved as one body. The undoped stacks' and crystalline oxides' values were calculated beforehand in the DFT code, with the same PAW files. A threshold shift is the vacuum step of a blank, which is the same stack with a layer of HfO₂, less this stack's.", "check_against_measurements": "This method missed its check: for six elements, differences between mean shifts were 0.32 V off, where 0.25 was allowed and predicting no change gives 0.44. That supports a large change's direction, and not its size. The other quantities are unchecked. Measured with Al alone, in other stacks: +40 mV for each 10¹⁴/cm² (Suarez-Segovia et al., IEEE Electron Device Letters), and +0.12 V for 0.56 nm of its oxide (Zheng et al., IEEE Transactions on Electron Devices, 2022). No measured shift was compared for Ba.", "limits": "There is no silicon channel, gate metal or fixed charge, and the layer was put at the interface by hand. The potentials have no explicit long-range electrostatics. PET-MAD's energies favour large dipoles more than r²SCAN's do, so it probably exaggerates differences between layers. The slab's free faces can set its gap. The melt's height is fixed by an assumed volume for each oxide, which the added thickness mostly repeats.", "note": "This is one small glass. Its step scatters from glass to glass by 0.6 to 1.2 V, depending on the layer, so only the mean of many is a prediction. A state's shares are as the DFT code divides it among the atoms, and another division would give other shares.", "zero_of_the_shifts": "The blank only adds HfO₂ to HfO₂, which should shift nothing, yet its vacuum step lies 0.26 ± 0.05 V from that of the stack with no layer, for an unknown cause. So the zero of these shifts is unsure by about that much, and those from the blank were mostly more negative than the measured ones.", "threshold_shift_of_all_cells_V": {"mean": -0.43, "standard_error": 0.08, "cells": 127, "mean_from_the_stack_with_no_layer": -0.165}, "r2SCAN": {"vacuum_step_hafnia_less_silica_eV": -1.236, "slab_gap_eV": 4.473, "highest_filled_state_shares": {"Si": 0.02, "O": 0.95, "Hf": 0.02, "Ba": 0.0, "Al": 0.01}, "lowest_empty_state_shares": {"Si": 0.0, "O": 0.39, "Hf": 0.61, "Ba": 0.0, "Al": 0.0}, "threshold_shift_V": -1.166, "largest_force_left_eV_per_angstrom": 0.112, "dopants": {"Al": {"effective_coordination_number": 4.26, "oxygen_bond_angstrom": 1.81, "share_of_its_oxygens_on_Si": 0.38, "share_of_its_oxygens_on_Hf": 0.71}, "Ba": {"effective_coordination_number": 5.76, "oxygen_bond_angstrom": 2.748, "share_of_its_oxygens_on_Si": 0.64, "share_of_its_oxygens_on_Hf": 0.64}}, "Si_O_Si_bridges": 41, "oxygens_on_one_Si": 15, "O_O_bonds": 0}, "structure_from_the_learned_potentials": {"cell_angstrom": [10.5, 10.5, 29.0], "elements": "Si O O O O O Si Si Si O O Si O O O O Si O Si O O Si Si O O O Si O O Si O O Si Si O Si O Si O O Si Si Si O O O O O Si O O O O O O O O O Si O O O Si O Si O Si O O O Si O Hf Hf Hf O O O O O O O O O O O O Hf Hf Hf O O Hf Hf Hf O Hf Hf O Hf Hf O O O O O Hf O O O Hf Hf O Hf O O O Hf O Hf O O O O O O O O Hf O O O O O O Hf Hf Hf O Hf O O O O O O Ba Ba Al Al O Al O Al O Al O O O O O O Al", "tags": "1110001011101001010110000001010001111000110010010101001010110110100101012222112221122111111211222121212111221111211122122111122222122121222111221111111111111111111", "positions_angstrom": [[8.824, 6.59, 11.143], [9.124, 5.433, 9.991], [4.702, 9.904, 9.993], [1.648, 9.165, 5.741], [3.771, 7.743, 5.363], [7.476, 1.032, 6.004], [4.603, 4.357, 12.661], [8.667, 5.42, 8.417], [6.203, 7.012, 12.28], [4.626, 0.234, 14.049], [5.521, 3.561, 11.546], [5.131, 8.196, 6.15], [2.324, 3.958, 16.387], [7.151, 5.95, 8.297], [3.136, 3.356, 7.306], [5.333, 5.777, 12.849], [9.757, 3.975, 6.394], [9.359, 6.034, 12.55], [4.71, 3.02, 7.278], [3.415, 2.298, 10.778], [1.964, 4.166, 9.579], [0.182, 9.459, 6.357], [2.316, 7.725, 6.059], [6.136, 0.165, 8.026], [9.752, 8.157, 6.019], [8.655, 4.036, 7.583], [6.038, 0.501, 6.466], [3.041, 9.266, 12.082], [9.465, 2.635, 5.589], [2.274, 3.483, 11.054], [4.958, 1.707, 6.34], [1.26, 6.576, 5.64], [10.224, 6.617, 6.204], [4.062, 8.789, 10.964], [4.41, 9.653, 16.472], [4.999, 2.489, 10.417], [6.799, 9.523, 15.13], [5.891, 5.716, 7.308], [1.317, 1.88, 8.608], [0.708, 3.971, 7.112], [6.165, 10.493, 9.621], [6.383, 7.79, 15.02], [0.189, 0.71, 8.766], [9.818, 6.382, 7.776], [2.728, 1.506, 16.258], [0.458, 9.828, 7.933], [9.933, 0.17, 5.641], [6.156, 1.348, 10.55], [9.016, 1.282, 6.357], [3.136, 4.6, 11.95], [6.062, 6.858, 6.134], [10.085, 0.232, 10.236], [9.345, 1.273, 7.978], [4.539, 5.926, 8.2], [3.481, 7.605, 10.018], [2.402, 7.455, 7.669], [9.356, 8.121, 10.859], [9.585, 5.311, 5.466], [5.352, 10.477, 15.461], [5.605, 7.302, 16.469], [4.741, 8.423, 7.721], [5.349, 8.221, 11.733], [1.474, 2.54, 16.48], [5.104, 2.772, 8.822], [8.91, 9.704, 10.903], [5.697, 9.625, 5.643], [1.774, 3.389, 8.177], [0.958, 3.148, 11.87], [5.662, 4.224, 6.708], [2.367, 8.944, 14.908], [3.788, 7.325, 8.476], [8.578, 10.294, 12.375], [4.434, 4.554, 23.197], [7.934, 9.807, 23.216], [6.184, 1.89, 22.101], [7.934, 0.775, 21.823], [2.715, 7.261, 20.071], [4.827, 0.018, 18.916], [6.185, 8.512, 23.585], [4.435, 3.301, 21.612], [7.938, 8.556, 21.63], [7.734, 2.114, 17.79], [1.145, 2.134, 18.028], [6.182, 5.701, 23.63], [6.18, 0.456, 23.637], [8.077, 6.908, 18.132], [6.269, 2.153, 19.927], [6.653, 5.621, 17.2], [4.227, 8.627, 19.462], [4.624, 3.151, 16.068], [6.016, 7.639, 19.899], [4.434, 0.774, 21.815], [0.537, 8.51, 15.619], [2.674, 5.763, 17.548], [4.433, 9.808, 23.212], [0.933, 0.775, 21.816], [0.934, 4.556, 23.203], [8.115, 3.311, 19.367], [4.436, 8.554, 21.629], [8.456, 2.979, 15.873], [7.932, 4.554, 23.201], [10.287, 6.782, 15.016], [2.684, 0.458, 23.633], [2.687, 4.49, 19.276], [0.754, 6.327, 18.083], [6.459, 4.672, 19.176], [2.685, 7.144, 22.11], [9.68, 3.262, 23.576], [8.625, 4.554, 17.463], [7.138, 7.594, 13.474], [4.654, 3.746, 19.486], [1.063, 8.174, 19.274], [9.687, 8.514, 23.586], [7.82, 8.389, 19.474], [9.723, 2.155, 20.013], [9.72, 7.559, 19.94], [7.934, 6.03, 21.817], [9.683, 1.893, 22.105], [6.492, 3.934, 16.007], [9.685, 7.145, 22.111], [2.686, 5.703, 23.63], [2.408, 9.76, 19.332], [7.394, 10.049, 18.672], [9.821, 4.652, 19.635], [2.69, 2.016, 20.012], [2.685, 3.262, 23.568], [0.929, 3.302, 21.619], [9.685, 0.457, 23.637], [2.684, 1.891, 22.099], [7.933, 3.302, 21.616], [9.704, 9.642, 14.884], [9.684, 5.702, 23.631], [0.935, 6.027, 21.816], [4.778, 8.05, 14.393], [0.934, 8.553, 21.629], [0.928, 3.356, 19.63], [0.934, 9.809, 23.212], [6.184, 7.145, 22.109], [6.183, 3.26, 23.57], [3.035, 0.903, 18.341], [2.748, 6.51, 15.722], [7.554, 6.6, 15.486], [4.435, 6.027, 21.812], [2.684, 8.515, 23.583], [0.09, 2.678, 15.702], [3.424, 7.676, 17.826], [8.915, 2.795, 12.186], [1.36, 4.946, 14.046], [9.541, 5.893, 18.396], [3.828, 7.97, 16.029], [7.543, 9.746, 10.002], [3.613, 9.34, 13.718], [4.609, 4.889, 17.449], [6.373, 0.995, 18.432], [8.822, 4.339, 14.454], [8.814, 6.114, 14.294], [8.146, 1.556, 14.504], [7.199, 6.543, 11.12], [4.464, 2.417, 18.057], [4.332, 3.669, 14.104], [0.482, 8.938, 17.549], [5.745, 1.347, 16.225], [8.318, 10.342, 14.161]]}, "structure_after_r2SCAN": {"cell_angstrom": [10.5, 10.5, 29.0], "elements": "Si O O O O O Si Si Si O O Si O O O O Si O Si O O Si Si O O O Si O O Si O O Si Si O Si O Si O O Si Si Si O O O O O Si O O O O O O O O O Si O O O Si O Si O Si O O O Si O Hf Hf Hf O O O O O O O O O O O O Hf Hf Hf O O Hf Hf Hf O Hf Hf O Hf Hf O O O O O Hf O O O Hf Hf O Hf O O O Hf O Hf O O O O O O O O Hf O O O O O O Hf Hf Hf O Hf O O O O O O Ba Ba Al Al O Al O Al O Al O O O O O O Al", "tags": "1110001011101001010110000001010001111000110010010101001010110110100101012222112221122111111211222121212111221111211122122111122222122121222111221111111111111111111", "positions_angstrom": [[8.983, 6.584, 11.092], [9.221, 5.39, 9.956], [4.774, 9.898, 9.996], [1.648, 9.165, 5.741], [3.771, 7.743, 5.363], [7.476, 1.032, 6.004], [4.837, 4.37, 12.606], [8.667, 5.42, 8.417], [6.386, 7.018, 12.231], [4.998, 0.286, 13.995], [5.717, 3.585, 11.464], [5.131, 8.196, 6.15], [2.789, 3.958, 16.336], [7.151, 5.95, 8.297], [3.136, 3.356, 7.306], [5.579, 5.77, 12.864], [9.757, 3.975, 6.394], [9.595, 6.071, 12.475], [4.71, 3.02, 7.278], [3.553, 2.292, 10.824], [2.042, 4.146, 9.583], [0.182, 9.459, 6.357], [2.316, 7.725, 6.059], [6.136, 0.165, 8.026], [9.752, 8.157, 6.019], [8.655, 4.036, 7.583], [6.038, 0.501, 6.466], [3.228, 9.296, 12.13], [9.465, 2.635, 5.589], [2.448, 3.504, 11.054], [4.958, 1.707, 6.34], [1.26, 6.576, 5.64], [10.224, 6.617, 6.204], [4.145, 8.765, 10.948], [4.828, 9.695, 16.422], [5.12, 2.485, 10.406], [7.176, 9.564, 15.064], [5.891, 5.716, 7.308], [1.317, 1.88, 8.608], [0.708, 3.971, 7.112], [6.233, 10.474, 9.612], [6.737, 7.844, 14.903], [0.189, 0.71, 8.766], [9.818, 6.382, 7.776], [3.19, 1.512, 16.172], [0.458, 9.828, 7.933], [9.933, 0.17, 5.641], [6.26, 1.339, 10.513], [9.016, 1.282, 6.357], [3.366, 4.627, 11.9], [6.062, 6.858, 6.134], [10.133, 0.248, 10.234], [9.345, 1.273, 7.978], [4.539, 5.926, 8.2], [3.455, 7.636, 10.008], [2.402, 7.455, 7.669], [9.472, 8.121, 10.775], [9.585, 5.311, 5.466], [5.746, 10.523, 15.397], [6.01, 7.33, 16.358], [4.741, 8.423, 7.721], [5.451, 8.11, 11.59], [1.94, 2.54, 16.411], [5.104, 2.772, 8.822], [8.987, 9.687, 10.874], [5.697, 9.625, 5.643], [1.774, 3.389, 8.177], [1.17, 3.186, 11.924], [5.662, 4.224, 6.708], [2.744, 9.0, 14.935], [3.788, 7.325, 8.476], [8.708, 10.277, 12.342], [4.943, 4.63, 23.078], [8.444, 9.882, 23.097], [6.693, 1.965, 21.982], [8.443, 0.85, 21.704], [3.222, 7.323, 19.962], [5.334, 0.076, 18.845], [6.695, 8.588, 23.466], [4.944, 3.376, 21.494], [8.447, 8.631, 21.511], [8.209, 2.168, 17.692], [1.628, 2.147, 17.959], [6.691, 5.777, 23.511], [6.69, 0.531, 23.518], [8.558, 6.969, 17.991], [6.769, 2.208, 19.817], [7.107, 5.674, 17.082], [4.728, 8.677, 19.339], [5.074, 3.2, 15.988], [6.524, 7.714, 19.76], [4.943, 0.849, 21.696], [0.894, 8.548, 15.539], [3.148, 5.796, 17.439], [4.943, 9.884, 23.093], [1.443, 0.85, 21.697], [1.443, 4.631, 23.084], [8.605, 3.38, 19.266], [4.946, 8.629, 21.51], [8.905, 2.994, 15.813], [8.442, 4.629, 23.082], [10.694, 6.791, 14.948], [3.193, 0.534, 23.514], [3.173, 4.551, 19.183], [1.233, 6.36, 17.962], [6.941, 4.729, 19.066], [3.195, 7.219, 21.991], [10.19, 3.338, 23.457], [9.089, 4.617, 17.344], [7.352, 7.703, 13.326], [5.132, 3.797, 19.384], [1.562, 8.222, 19.152], [10.196, 8.59, 23.467], [8.332, 8.451, 19.342], [10.215, 2.223, 19.896], [10.217, 7.594, 19.821], [8.444, 6.105, 21.698], [10.192, 1.968, 21.986], [6.939, 3.974, 15.896], [10.195, 7.221, 21.992], [3.195, 5.778, 23.512], [2.907, 9.806, 19.2], [7.91, 10.11, 18.553], [10.304, 4.713, 19.505], [3.21, 2.088, 19.903], [3.194, 3.338, 23.449], [1.439, 3.377, 21.5], [10.194, 0.533, 23.518], [3.193, 1.967, 21.98], [8.443, 3.378, 21.497], [10.062, 9.651, 14.761], [10.193, 5.778, 23.512], [1.445, 6.102, 21.698], [5.112, 8.131, 14.32], [1.444, 8.628, 21.51], [1.418, 3.427, 19.519], [1.443, 9.884, 23.093], [6.694, 7.22, 21.99], [6.692, 3.336, 23.451], [3.536, 0.949, 18.246], [3.211, 6.508, 15.613], [7.945, 6.662, 15.315], [4.945, 6.103, 21.693], [3.193, 8.59, 23.464], [0.542, 2.703, 15.654], [3.837, 7.718, 17.726], [9.154, 2.838, 12.147], [1.704, 4.904, 14.053], [10.016, 5.954, 18.27], [4.212, 8.018, 15.95], [7.616, 9.721, 9.974], [3.937, 9.422, 13.704], [5.082, 4.938, 17.358], [6.865, 1.038, 18.342], [9.273, 4.349, 14.387], [9.237, 6.11, 14.23], [8.556, 1.583, 14.451], [7.366, 6.502, 11.078], [4.956, 2.468, 17.956], [4.632, 3.642, 14.031], [0.873, 8.969, 17.462], [6.189, 1.39, 16.132], [8.644, 10.363, 14.115]]}, "run_times": ["melt and quench of 2 cells with the learned potential PET-MAD, 64 runs (163 atoms): 2,420 to 5,878 s each on 4 vCPUs (AMD EPYC, Intel Xeon).", "r²SCAN relaxation, 127 runs (163 atoms): 106 to 1,000 s each on 16 vCPUs (AMD EPYC, Intel Xeon).", "HSE06 single point, 4 runs (163 atoms): 404 to 1,352 s each on 16 vCPUs (AMD EPYC, Intel Xeon)."]}